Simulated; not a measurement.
{"formula": "K3PaS8", "space_group": "I-42m", "property": "relaxed structure and formation energy", "method": {"name": "r²SCAN+rVV10", "program": "dft", "known_error": "On compounds of Pa to Cm in our tests, with or without rVV10, it missed over 50 measured formation enthalpies by 0.07 to 0.08 eV per atom and 147 volumes by 2.2% on average. Its competing phases and elements may have used any of our builds. Put on one zero, their energies agreed within 0.13 meV per atom in nine of ten, but about one magnetic run in fifty ended in another state."}, "notes": ["The values with spin–orbit coupling rest on a further run, with no atom moved. All the others leave it out. With Pa to Cm we haven't tested the coupling's effect on the formation energy against measurement, and it can differ much between functionals and between programs.", "The hull is built from a list of measured and predicted phases of these elements, in the same method. Most of those were relaxed by a learned potential and then loosely by DFT, which in a few left the potential's cell as it was.", "In our tests the cohesive energies of Th to Cm missed by up to 1 eV per atom.", "A label such as K1 counts that element's sites, in the structure's order.", "The formation energy is relative to bcc K, tetragonal Pa and orthorhombic S₈.", "Our list of phases has no other structure of this formula, so none was compared.", "Few compounds of Pa have been made, so a missing competing phase is likelier than usual.", "Protactinium has no stable isotope, so this crystal is radioactive.", "The gap in r²SCAN+rVV10 is typically 20 to 30% too narrow, by our tests.", "With spin–orbit coupling a gap in r²SCAN+rVV10 is usually too narrow, so it needn't be nearer the real one than the gap without."], "structure": {"cell": {"a": 8.283, "c": 9.49}, "sites": [["K", "2a", 0, 0, 0], ["K", "4d", 0, 0.5, 0.25], ["Pa", "2b", 0, 0, 0.5], ["S", "8i", 0.1466, 0.1466, 0.2817], ["S", "8i", 0.2304, 0.2304, 0.4765]], "relaxed_in": "r²SCAN+rVV10", "before_relaxation": {"source": "a guess, made by putting other elements into a known structure and scaling its cell", "space_group": "I-42m", "cell": {"a": 8.573, "c": 9.688}, "sites": [["K", "2a", 0, 0, 0], ["K", "4d", 0, 0.5, 0.25], ["Pa", "2b", 0, 0, 0.5], ["S", "8i", 0.1436, 0.1436, 0.2882], ["S", "8i", 0.2241, 0.2241, 0.5001]]}}, "values": {"formation_energy_eV_per_atom": -1.173, "energy_above_hull_meV_per_atom": 0, "cohesive_energy_eV_per_atom": 4.03, "band_gap_eV": 1.74, "gap_is_direct": false, "least_direct_gap_eV": 1.81, "density_g_per_cm3": 3.09, "volume_Å3_per_atom": 27.13, "magnetic_order": "none", "formation_energy_with_spin_orbit_eV_per_atom": -1.178, "band_gap_with_spin_orbit_eV": 1.55, "least_direct_gap_with_spin_orbit_eV": 1.57, "dimensions_of_bonding": 3, "is_polar": false, "nearest_neighbours_Å": {"S–S": 2.09, "Pa–S": 2.69, "K–S": 3.17}, "neighbours": {"K1": "8 S (4 at 3.17 and 4 at 3.18 Å)", "K2": "12 S (4 at 3.18, 4 at 3.64 and 4 at 3.92 Å)", "Pa": "8 S (4 at 2.69 and 4 at 2.71 Å)", "S1": "1 S at 2.09 Å, 1 Pa at 2.69 Å and 3 K at 3.18 Å", "S2": "1 S at 2.09 Å, 1 Pa at 2.71 Å and 5 K (1 at 3.17, 2 at 3.64 and 2 at 3.92 Å)"}, "lowest_mixture_of_other_formulas": [{"formula": "K3PaS4", "space_group": "P2/c", "share_of_atoms": 0.667, "formation_energy_eV_per_atom": -1.751, "structure_is_by_analogy": true}, {"formula": "S", "share_of_atoms": 0.333}], "energy_above_that_mixture_meV_per_atom": -6}, "notes_on_the_results": {"notes": ["DFT reaches this structure both by itself and after a learned potential has taken the relaxation's first steps. No distortion of lower symmetry was looked for, except any that an order of spins or orbitals brings, so the crystal may be unstable against one.", "No moments survive from a start with parallel spins.", "The band gap is indirect, from the zone-boundary point k = (0.5, 0.5, 0) to the zone-boundary point k = (0.5, 0, 0.5). The least direct gap lies at the zone-boundary point k = (0.5, 0.5, 0). Here k is in the reciprocal axes of the conventional cell."]}, "run_times": {"relaxation_and_ground_state": ["The learned potential PET-MAD, first guess at the structure, which DFT may not use (12 atoms): 19 s on 4 vCPUs (AMD EPYC).", "r²SCAN+rVV10 single point, 4 runs (12 atoms): from 9 s (3×3×3 k-mesh) to 27 s (3×3×3 k-mesh, spin-polarised) on 4 vCPUs (Intel Xeon), summing to 79 s.", "r²SCAN+rVV10 relaxation, 2 runs (12 atoms, 6 steps): 16 s (16 k-points) and 19 s (3×3×3 k-mesh) on 4 vCPUs (Intel Xeon).", "r²SCAN+rVV10 single point with band energies (12 atoms, 3×3×3 k-mesh, bands at 38 k-points): 10 s on 16 vCPUs (Intel Xeon).", "r²SCAN+rVV10 single point with band energies, 2 runs (12 atoms, 3×3×3 k-mesh): 12 s (bands at 15 k-points) and 17 s (bands at 22 k-points) on 4 vCPUs (Intel Xeon).", "r²SCAN+rVV10+SOC single point with band energies, 2 runs (12 atoms, 3×3×3 k-mesh): 9 s (bands at 8 k-points) and 13 s (with a search for the band edges over many further k-points) on 16 vCPUs (Intel Xeon).", "Together these used 19 vCPU-minutes."]}}